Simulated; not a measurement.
{"formula": "CdIn2Te4", "space_group": "I-4", "property": "the gap and the moments in a hybrid functional", "method": {"name": "a hybrid functional, starting from the crystal as relaxed in r²SCAN+rVV10", "program": "dft", "settings": {"hybrid": "r2SCANh"}, "run_in": "r²SCANh", "as_run": ["The DFT code calculated the crystal as relaxed in r²SCAN+rVV10, with no atom moved, in r²SCANh, which has 10% exact exchange at every range, with the rest of exchange and correlation from r²SCAN."], "in_general": "Bands and any moments are made self-consistent in the hybrid from the ground state's magnetic order, with atoms held and without spin–orbit coupling. The less a crystal screens, the more exact exchange it needs. In our tests against 125 nonmagnetic solids' measured gaps, HSE06 was mostly nearer where PBE0 gave under 5 eV, which averaged 0.5 too wide. PBE0 was nearer above. Beyond 6.5 eV both fell short. The DFT code gives the levels and the moments, and our own scripts find the band edges among them.", "caveats": ["Spin–orbit coupling, which is left out, may narrow this gap. In our tests on 257 tellurides, pooled over methods from PBE and r²SCAN to hybrids and G₀W₀, it took 0.2 eV off the gap in the median, and up to 0.6."]}, "notes": ["The DFT code calculated the crystal as relaxed in r²SCAN+rVV10, with no atom moved, in r²SCANh, which has 10% exact exchange at every range, with the rest of exchange and correlation from r²SCAN."], "values": {"band_gap_by_r²SCANh_in_eV": 1.82}, "structure": {"cell": {"a": 6.292, "c": 12.475}, "sites": [["Cd", "2a", 0, 0, 0], ["In", "2b", 0, 0, 0.5], ["In", "2c", 0, 0.5, 0.25], ["Te", "8g", 0.2236, 0.2721, 0.6376]], "relaxed_in": "r²SCAN+rVV10", "starting_structure": "a measured one from the Crystallography Open Database"}, "notes_on_the_results": {"notes": ["Band gap (r²SCANh): 1.82 eV, direct, at Γ. Spin–orbit coupling, which is left out, may narrow this gap. In our tests on 257 tellurides, pooled over methods from PBE and r²SCAN to hybrids and G₀W₀, it took 0.2 eV off the gap in the median, and up to 0.6. r²SCAN+rVV10's own gap is 1.34 eV, and direct."]}, "run_times": {"this_calculation": ["r²SCANh single point with band energies (7 atoms, 75 k-points, bands at 5 k-points): 32 s on 16 vCPUs (AMD EPYC)."]}}